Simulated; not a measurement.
{"material": "amorphous SiO₂/largely crystalline HfO₂ with an oxide layer of 75% V and 25% Zr", "family": "dipole layers between amorphous silica and largely crystalline hafnia", "design": {"dopant": "Zr", "codopant": "V", "share": 75}, "added_cations_1e14_per_cm2": {"V": 5.44, "Zr": 1.81}, "method": "Learned potentials made this structure. NEP89 quenched the two films, and PET-MAD relaxed them, and then, with every mass set to 25 u, melted the middle of the stack at 5000 K, held it at 3200 K for 4.5 ps, cooled it to 1400 K in 9 ps and then to 100 K, and relaxed it. r²SCAN at 500 eV (PAW, Γ point, dipole correction) then relaxed it for up to 12 steps, towards 0.12 eV/Å. Atoms tagged 0 stayed where the potentials put them, and those tagged 2 moved as one body. The undoped stacks' and crystalline oxides' values were calculated beforehand in the DFT code, with the same PAW files. A threshold shift is the vacuum step of a blank, which is the same stack with a layer of HfO₂, less this stack's.", "check_against_measurements": "This method missed its check: for six elements, differences between mean shifts were 0.32 V off, where 0.25 was allowed and predicting no change gives 0.44. That supports a large change's direction, and not its size. The other quantities are unchecked. No measured shift was compared for V. No measured shift was compared for Zr.", "limits": "There is no silicon channel, gate metal or fixed charge, and the layer was put at the interface by hand. The potentials have no explicit long-range electrostatics. PET-MAD's energies favour large dipoles more than r²SCAN's do, so it probably exaggerates differences between layers. The slab's free faces can set its gap. The melt's height is fixed by an assumed volume for each oxide, which the added thickness mostly repeats.", "note": "This is one small glass. Its step scatters from glass to glass by 0.6 to 1.2 V, depending on the layer, so only the mean of many is a prediction. A state's shares are as the DFT code divides it among the atoms, and another division would give other shares.", "zero_of_the_shifts": "The blank only adds HfO₂ to HfO₂, which should shift nothing, yet its vacuum step lies 0.26 ± 0.05 V from that of the stack with no layer, for an unknown cause. So the zero of these shifts is unsure by about that much, and those from the blank were mostly more negative than the measured ones. This layer's mean shift is negative from the blank and positive from the stack with no layer, so the calculation doesn't show which way it moves a threshold.", "threshold_shift_of_all_cells_V": {"mean": -0.141, "standard_error": 0.065, "cells": 125, "mean_from_the_stack_with_no_layer": 0.126}, "r2SCAN": {"vacuum_step_hafnia_less_silica_eV": -1.913, "slab_gap_eV": 2.323, "highest_filled_state_shares": {"Si": 0.02, "O": 0.96, "Hf": 0.0, "V": 0.0, "Zr": 0.01}, "lowest_empty_state_shares": {"Si": 0.0, "O": 0.26, "Hf": 0.03, "V": 0.71, "Zr": 0.0}, "threshold_shift_V": 0.047, "largest_force_left_eV_per_angstrom": 0.1, "dopants": {"V": {"effective_coordination_number": 3.77, "oxygen_bond_angstrom": 1.725, "share_of_its_oxygens_on_Si": 0.21, "share_of_its_oxygens_on_Hf": 0.67}, "Zr": {"effective_coordination_number": 4.84, "oxygen_bond_angstrom": 2.047, "share_of_its_oxygens_on_Si": 0.45, "share_of_its_oxygens_on_Hf": 0.45}}, "Si_O_Si_bridges": 40, "oxygens_on_one_Si": 16, "O_O_bonds": 0}, "structure_from_the_learned_potentials": {"cell_angstrom": [10.5, 10.5, 30.0], "elements": "Si O O O O Si O Si O O O O O O O O Si O O O O Si Si O Si Si Si Si O O O O O O O O O Si O O O Si Si O O O Si O Si Si Si Si O O Si O O O O O O O Si Si O O Si Si O Si O O O O O O O Hf O O O O O O Hf Hf Hf Hf Hf Hf Hf O O Hf Hf Hf Hf Hf Hf Hf Hf Hf Hf O O O O O Hf O O O Hf O O Hf O O O O O O O O O O O O O Hf O O Hf O O O O O Hf O O O O O O V O O O O O O O V O O V O V O O O O Zr V V Zr O O O O", "tags": "000001100110010111111111100010001000000110111110011101001001010011111110221112121112121112222121111112212212211121221112221222122211222211122112111111111111111111111111111", "positions_angstrom": [[9.438, 1.567, 7.463], [3.667, 6.087, 7.622], [10.252, 8.343, 5.842], [7.912, 2.169, 7.615], [0.241, 3.894, 8.744], [1.972, 6.076, 12.952], [4.978, 1.74, 16.754], [0.986, 3.529, 7.37], [6.335, 0.138, 7.377], [7.205, 5.651, 11.533], [3.799, 1.688, 10.924], [3.45, 8.221, 9.145], [4.907, 9.695, 5.485], [1.231, 2.398, 10.792], [9.073, 8.654, 8.341], [9.478, 9.956, 16.726], [0.929, 3.633, 11.814], [5.742, 0.907, 11.98], [10.437, 4.73, 11.107], [3.299, 0.723, 13.45], [2.947, 7.096, 12.156], [6.472, 6.893, 10.792], [7.948, 3.323, 17.745], [2.162, 4.609, 12.272], [9.712, 4.726, 9.667], [6.342, 1.71, 7.732], [2.511, 9.424, 8.555], [1.383, 8.343, 6.046], [4.024, 7.358, 16.457], [2.467, 2.821, 7.493], [5.47, 8.047, 7.426], [5.261, 2.635, 6.916], [5.912, 3.489, 11.097], [9.355, 0.16, 6.682], [1.267, 4.969, 6.696], [10.402, 2.577, 6.607], [9.43, 6.233, 9.082], [3.481, 10.419, 5.897], [10.253, 1.352, 8.856], [1.812, 10.421, 9.622], [5.495, 6.521, 9.534], [2.72, 5.62, 6.376], [4.121, 0.529, 12.063], [8.301, 3.948, 9.93], [5.937, 1.704, 9.29], [5.569, 7.589, 11.908], [4.377, 0.294, 17.226], [7.583, 8.795, 6.097], [6.082, 9.27, 6.562], [5.41, 2.005, 10.766], [4.154, 8.152, 12.408], [9.182, 7.746, 9.667], [2.229, 6.995, 5.612], [10.381, 0.265, 11.328], [9.071, 9.065, 6.753], [2.196, 9.582, 5.327], [9.288, 8.952, 13.027], [1.453, 8.596, 7.652], [3.56, 4.339, 5.709], [7.708, 7.849, 10.354], [3.37, 10.364, 7.537], [10.328, 8.242, 10.736], [4.518, 7.212, 8.434], [3.714, 2.834, 6.396], [8.189, 4.014, 16.306], [0.268, 3.08, 13.164], [0.002, 9.307, 12.028], [7.414, 4.052, 11.316], [5.487, 9.618, 17.572], [0.691, 1.008, 10.137], [3.866, 9.516, 11.572], [3.457, 1.497, 5.466], [0.277, 9.806, 22.647], [3.781, 2.032, 22.855], [3.73, 8.652, 19.073], [1.645, 8.284, 15.617], [3.728, 10.069, 15.912], [7.28, 0.559, 24.236], [6.473, 3.76, 18.386], [7.276, 9.805, 22.648], [1.931, 3.289, 20.956], [5.469, 8.642, 21.01], [5.522, 3.815, 21.008], [5.528, 6.966, 24.666], [3.651, 4.632, 20.54], [3.779, 0.558, 24.234], [7.373, 4.436, 20.434], [9.15, 7.164, 13.87], [5.613, 8.642, 15.597], [2.028, 8.397, 23.131], [9.029, 3.15, 23.151], [9.027, 4.524, 24.62], [2.03, 1.709, 24.671], [0.067, 8.293, 16.996], [5.529, 8.396, 23.131], [2.211, 7.384, 19.42], [0.337, 10.125, 20.456], [2.051, 1.995, 19.214], [5.586, 7.792, 18.9], [7.215, 5.84, 15.846], [3.864, 10.028, 20.528], [7.278, 5.816, 24.246], [3.778, 5.816, 24.245], [5.791, 0.607, 20.473], [9.028, 6.965, 24.666], [5.527, 9.77, 24.598], [4.139, 6.252, 19.45], [2.026, 4.524, 24.62], [5.53, 3.148, 23.152], [9.313, 7.228, 18.426], [1.286, 0.419, 15.118], [9.409, 7.195, 15.804], [0.278, 5.815, 24.244], [2.131, 2.247, 17.025], [3.776, 4.556, 22.666], [0.279, 0.559, 24.234], [7.356, 8.841, 19.422], [8.578, 0.352, 20.62], [1.719, 5.766, 20.465], [0.277, 4.557, 22.664], [5.528, 4.524, 24.62], [7.279, 4.558, 22.665], [2.068, 8.621, 21.04], [0.279, 2.034, 22.856], [9.031, 9.769, 24.599], [2.027, 6.965, 24.664], [9.337, 8.446, 20.955], [3.779, 7.28, 22.849], [0.277, 7.279, 22.848], [9.029, 8.395, 23.131], [6.968, 7.458, 14.602], [8.386, 5.32, 14.171], [2.03, 3.148, 23.151], [9.029, 1.708, 24.673], [7.278, 7.279, 22.848], [7.28, 2.034, 22.857], [0.264, 1.175, 19.256], [3.691, 3.413, 18.993], [0.095, 4.381, 20.428], [5.531, 1.709, 24.673], [2.03, 9.771, 24.599], [8.996, 3.298, 21.133], [9.158, 5.854, 20.725], [3.774, 9.804, 22.646], [1.384, 9.327, 12.978], [2.563, 6.765, 16.04], [0.783, 8.909, 18.866], [8.872, 1.523, 14.993], [6.922, 6.371, 19.827], [6.978, 10.19, 15.514], [8.074, 3.283, 12.555], [3.552, 0.623, 18.629], [8.836, 4.045, 18.885], [2.345, 10.023, 14.403], [2.899, 4.795, 16.684], [0.43, 6.533, 13.2], [8.562, 7.305, 19.878], [7.974, 1.7, 17.539], [7.116, 10.087, 20.73], [0.312, 3.954, 15.757], [1.484, 6.752, 17.553], [6.441, 7.244, 17.134], [0.933, 3.842, 18.605], [9.171, 3.426, 14.225], [1.468, 3.781, 16.917], [8.274, 0.551, 16.201], [4.702, 3.622, 17.194], [5.58, 4.797, 15.86], [2.622, 6.049, 14.477], [2.177, 0.624, 20.777], [4.295, 8.56, 13.976]]}, "structure_after_r2SCAN": {"cell_angstrom": [10.5, 10.5, 30.0], "elements": "Si O O O O Si O Si O O O O O O O O Si O O O O Si Si O Si Si Si Si O O O O O O O O O Si O O O Si Si O O O Si O Si Si Si Si O O Si O O O O O O O Si Si O O Si Si O Si O O O O O O O Hf O O O O O O Hf Hf Hf Hf Hf Hf Hf O O Hf Hf Hf Hf Hf Hf Hf Hf Hf Hf O O O O O Hf O O O Hf O O Hf O O O O O O O O O O O O O Hf O O Hf O O O O O Hf O O O O O O V O O O O O O O V O O V O V O O O O Zr V V Zr O O O O", "tags": "000001100110010111111111100010001000000110111110011101001001010011111110221112121112121112222121111112212212211121221112221222122211222211122112111111111111111111111111111", "positions_angstrom": [[9.438, 1.567, 7.463], [3.667, 6.087, 7.622], [10.252, 8.343, 5.842], [7.912, 2.169, 7.615], [0.241, 3.894, 8.744], [1.865, 6.061, 12.815], [4.852, 1.582, 16.616], [0.986, 3.529, 7.37], [6.335, 0.138, 7.377], [7.174, 5.641, 11.512], [3.742, 1.678, 10.864], [3.45, 8.221, 9.145], [4.907, 9.695, 5.485], [1.199, 2.34, 10.793], [9.073, 8.654, 8.341], [9.324, 9.849, 16.556], [0.844, 3.574, 11.777], [5.665, 0.941, 11.981], [10.282, 4.626, 11.104], [3.207, 0.699, 13.397], [2.842, 7.076, 12.009], [6.437, 6.875, 10.754], [7.746, 3.175, 17.568], [2.066, 4.593, 12.15], [9.655, 4.705, 9.618], [6.342, 1.71, 7.732], [2.511, 9.424, 8.555], [1.383, 8.343, 6.046], [3.868, 7.266, 16.386], [2.467, 2.821, 7.493], [5.47, 8.047, 7.426], [5.261, 2.635, 6.916], [5.822, 3.514, 11.041], [9.355, 0.16, 6.682], [1.267, 4.969, 6.696], [10.402, 2.577, 6.607], [9.43, 6.233, 9.082], [3.481, 10.419, 5.897], [10.253, 1.352, 8.856], [1.79, 10.386, 9.638], [5.496, 6.473, 9.493], [2.72, 5.62, 6.376], [4.053, 0.533, 12.019], [8.194, 3.984, 9.794], [5.94, 1.682, 9.293], [5.485, 7.571, 11.826], [4.234, 0.156, 17.098], [7.583, 8.795, 6.097], [6.082, 9.27, 6.562], [5.351, 2.009, 10.737], [4.052, 8.122, 12.296], [9.151, 7.733, 9.646], [2.229, 6.995, 5.612], [10.298, 0.223, 11.293], [9.071, 9.065, 6.753], [2.196, 9.582, 5.327], [9.208, 8.905, 12.999], [1.453, 8.596, 7.652], [3.56, 4.339, 5.709], [7.676, 7.831, 10.338], [3.37, 10.364, 7.537], [10.28, 8.198, 10.729], [4.518, 7.212, 8.434], [3.714, 2.834, 6.396], [7.989, 3.862, 16.134], [0.234, 3.016, 13.152], [-0.08, 9.27, 11.999], [7.347, 4.044, 11.204], [5.315, 9.458, 17.452], [0.656, 0.961, 10.131], [3.821, 9.522, 11.512], [3.457, 1.497, 5.466], [0.044, 9.632, 22.459], [3.548, 1.858, 22.667], [3.501, 8.495, 18.904], [1.499, 8.194, 15.51], [3.559, 9.948, 15.796], [7.047, 0.385, 24.048], [6.268, 3.609, 18.2], [7.043, 9.631, 22.461], [1.712, 3.116, 20.769], [5.25, 8.465, 20.822], [5.292, 3.645, 20.826], [5.295, 6.792, 24.479], [3.419, 4.465, 20.358], [3.546, 0.384, 24.046], [7.144, 4.267, 20.244], [8.991, 7.057, 13.704], [5.475, 8.501, 15.465], [1.795, 8.223, 22.944], [8.796, 2.976, 22.963], [8.794, 4.35, 24.433], [1.797, 1.535, 24.483], [-0.113, 8.164, 16.824], [5.296, 8.222, 22.943], [1.984, 7.228, 19.259], [0.115, 9.977, 20.272], [1.845, 1.834, 19.022], [5.356, 7.604, 18.72], [7.025, 5.682, 15.666], [3.652, 9.866, 20.347], [7.045, 5.642, 24.058], [3.545, 5.642, 24.057], [5.586, 0.418, 20.286], [8.795, 6.791, 24.479], [5.294, 9.596, 24.41], [3.915, 6.09, 19.292], [1.793, 4.35, 24.432], [5.296, 2.974, 22.964], [9.126, 7.053, 18.257], [1.133, 0.351, 15.006], [9.24, 7.097, 15.631], [0.045, 5.641, 24.056], [1.992, 2.169, 16.821], [3.543, 4.382, 22.478], [0.046, 0.385, 24.047], [7.143, 8.653, 19.245], [8.368, 0.182, 20.443], [1.487, 5.602, 20.284], [0.044, 4.383, 22.477], [5.295, 4.35, 24.432], [7.046, 4.384, 22.477], [1.841, 8.462, 20.864], [0.046, 1.86, 22.668], [8.798, 9.595, 24.412], [1.794, 6.791, 24.477], [9.105, 8.279, 20.772], [3.546, 7.106, 22.662], [0.044, 7.105, 22.66], [8.796, 8.221, 22.944], [6.798, 7.32, 14.447], [8.257, 5.199, 14.039], [1.797, 2.974, 22.963], [8.796, 1.534, 24.485], [7.045, 7.105, 22.661], [7.047, 1.86, 22.669], [0.059, 1.019, 19.056], [3.482, 3.27, 18.804], [-0.136, 4.213, 20.244], [5.298, 1.535, 24.486], [1.796, 9.597, 24.412], [8.766, 3.125, 20.946], [8.928, 5.688, 20.563], [3.541, 9.63, 22.459], [1.321, 9.267, 12.9], [2.414, 6.675, 15.911], [0.56, 8.751, 18.706], [8.701, 1.408, 14.824], [6.708, 6.198, 19.642], [6.801, 10.067, 15.379], [8.034, 3.196, 12.379], [3.368, 0.477, 18.465], [8.634, 3.903, 18.705], [2.235, 9.982, 14.324], [2.731, 4.721, 16.529], [0.322, 6.486, 13.088], [8.349, 7.124, 19.696], [7.787, 1.549, 17.376], [6.913, 9.896, 20.538], [0.118, 3.938, 15.641], [1.28, 6.596, 17.38], [6.284, 7.07, 16.979], [0.744, 3.694, 18.433], [9.053, 3.316, 14.092], [1.303, 3.703, 16.761], [8.113, 0.428, 16.03], [4.492, 3.464, 17.003], [5.388, 4.641, 15.689], [2.529, 6.01, 14.33], [1.961, 0.465, 20.584], [4.163, 8.468, 13.877]]}, "run_times": ["melt and quench of 2 cells with the learned potential PET-MAD, 64 runs (171 atoms): 2,370 to 6,006 s each on 4 vCPUs (AMD EPYC, Intel Xeon).", "r²SCAN relaxation, 128 runs (171 atoms): 114 to 1,258 s each on 16 vCPUs (AMD EPYC, Intel Xeon).", "HSE06 single point, 3 runs (171 atoms): 1,173 to 1,382 s each on 16 vCPUs (Intel Xeon)."]}